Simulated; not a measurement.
{"formula": "TiAu8Al2", "space_group": "C2/m", "property": "Bader charges", "method": {"name": "r²SCAN, with Bader's analysis of the density", "program": "our DFT code", "known_error": "In our tests on over 100 crystals, our DFT code's and VASP's mean charges of an element differed by 0.01 e in the median, and by about 0.3 e at most, in perchlorates, where our DFT code's match a calculation with all the electrons."}, "notes": ["Sites are numbered by element in the order of the structure's list, and are given only where an element's atoms differ by 0.05 e or more.", "A Bader charge is not an oxidation state: in a salt it's usually smaller, and in an alloy it also counts how the atoms share the space.", "Our own script averages the atoms' charges, and gives any maximum of the density on a bond between two like atoms of a non-metal or metalloid to those atoms.", "Electrons between the atoms, as in an electride, count as an atom's unless the density has a maximum there.", "The values leave out spin–orbit coupling.", "The remaining notes are on the crystal's structure and ground state.", "r²SCAN can give a metal moments that are too large, or that the real one lacks, and can choose the wrong order."], "structure": {"cell": {"a": 8.261, "b": 10.868, "c": 4.401, "beta": 101.91}, "sites": [["Ti", "2a", 0, 0, 0], ["Au", "4g", 0, 0.2505, 0], ["Au", "4i", 0.3375, 0, 0.0672], ["Au", "8j", 0.176, 0.1321, 0.5417], ["Al", "4h", 0, 0.3636, 0.5]], "relaxed_in": "r²SCAN", "starting_structure": "a calculated one from the Alexandria database"}, "values": {"mean_charges_e": {"Ti": 1.59, "Au": -0.7, "Al": 2.02}, "charges_of_unlike_sites_e": {"Au1": -0.86, "Au2": -0.93, "Au3": -0.52}, "mean_basin_volumes_Å3": {"Ti": 10.2, "Au": 21.4, "Al": 6.0}}, "ground_state": {"method": "r²SCAN", "program": "our DFT code", "energy_above_hull_meV_per_atom": 89, "magnetic_order": "antiferromagnetic"}, "run_times": {"this_property": ["Our DFT code, r²SCAN single point with Bader charges (22 atoms, 240 k-points, spin-polarised): 57 s on 16 vCPUs (AMD EPYC)."]}}